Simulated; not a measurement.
{"formula": "Cu14AuAl", "space_group": "Amm2", "property": "relaxed structure and formation energy", "method": {"name": "r²SCAN", "program": "dft", "known_error": "On alloys and other crystals with few anions or none in our tests, it missed measured formation enthalpies by 0.05 eV per atom and volumes by 1.5% on average. Its competing phases and elements may have used any of our builds. Put on one zero, their energies agreed within 0.13 meV per atom in nine of ten, but about one magnetic run in fifty ended in another state."}, "notes": ["A learned potential took the relaxation's first steps, and DFT finished it. No distortion of lower symmetry was looked for, except any that an order of spins or orbitals brings, so the crystal may be unstable against one.", "The values with spin–orbit coupling rest on a further run, with no atom moved. All the others leave it out.", "The hull is built from a list of measured and predicted phases of these elements, in the same method. Most of those were relaxed by a learned potential and then loosely by DFT, which in a few left the potential's cell as it was.", "In our tests the cohesive energies of 22 transition metals missed by 0.4 eV per atom on average, and a compound carries its elements' errors in proportion.", "The states at the Fermi level are averaged over about 0.1 eV.", "A label such as Cu1 counts that element's sites, in the structure's order.", "The formation energy is relative to fcc Cu, fcc Au and fcc Al.", "Our list of phases has no other structure of this formula, so none was compared."], "structure": {"cell": {"a": 8.405, "b": 5.141, "c": 8.923}, "sites": [["Cu", "2a", 0, 0, 0], ["Cu", "2a", 0, 0, 0.4988], ["Cu", "4c", 0.2417, 0, 0.6628], ["Cu", "4c", 0.2474, 0, 0.1651], ["Cu", "4d", 0, 0.2484, 0.2485], ["Cu", "4e", 0.5, 0.2496, 0.0824], ["Cu", "8f", 0.2414, 0.2464, 0.417], ["Au", "2b", 0.5, 0, 0.8324], ["Al", "2b", 0.5, 0, 0.3329]], "relaxed_in": "r²SCAN", "before_relaxation": {"source": "a calculated one from the Alexandria database", "space_group": "Amm2", "cell": {"a": 8.486, "b": 5.212, "c": 9.064}, "sites": [["Cu", "2a", 0, 0, 0], ["Cu", "2a", 0, 0, 0.4988], ["Cu", "4c", 0.2415, 0, 0.6627], ["Cu", "4c", 0.2475, 0, 0.1652], ["Cu", "4d", 0, 0.2484, 0.2487], ["Cu", "4e", 0.5, 0.2497, 0.0819], ["Cu", "8f", 0.2418, 0.246, 0.4171], ["Au", "2b", 0.5, 0, 0.832], ["Al", "2b", 0.5, 0, 0.3322]]}}, "values": {"formation_energy_eV_per_atom": -0.041, "energy_above_hull_meV_per_atom": 21, "cohesive_energy_eV_per_atom": 3.89, "band_gap_eV": 0.0, "states_at_fermi_level_per_eV_per_atom": 0.29, "unenhanced_sommerfeld_coefficient_mJ_per_K2_per_mol_of_atoms": 0.69, "density_g_per_cm3": 9.59, "volume_Å3_per_atom": 12.05, "magnetic_order": "none", "formation_energy_with_spin_orbit_eV_per_atom": -0.045, "band_gap_with_spin_orbit_eV": 0.0, "states_at_fermi_level_with_spin_orbit_per_eV_per_atom": 0.29, "dimensions_of_bonding": 3, "is_polar": true, "nearest_neighbours_Å": {"Cu–Cu": 2.5, "Au–Al": 2.57}, "neighbours": {"Cu1, Cu2 and Cu5": "12 Cu at 2.50 to 2.59 Å [anticuboctahedron]", "Cu3": "11 Cu at 2.50 to 2.62 Å and 1 Au at 2.65 Å [cuboctahedron]", "Cu4": "11 Cu at 2.55 to 2.59 Å and 1 Al at 2.60 Å [cuboctahedron]", "Cu6": "8 Cu at 2.57 to 2.63 Å, 2 Al at 2.57 and 2.58 Å and 2 Au at 2.57 and 2.58 Å [anticuboctahedron]", "Cu7": "10 Cu at 2.50 to 2.63 Å, 1 Al at 2.63 Å and 1 Au at 2.64 Å [cuboctahedron]", "Au": "2 Al at 2.57 Å and 10 Cu at 2.57 to 2.65 Å [anticuboctahedron]", "Al": "2 Au at 2.57 Å and 10 Cu at 2.57 to 2.63 Å [anticuboctahedron]"}, "lowest_mixture_of_other_formulas": [{"formula": "Cu5Al", "space_group": "P-62m", "share_of_atoms": 0.375, "formation_energy_eV_per_atom": -0.137, "structure_is_from": "Alexandria"}, {"formula": "Cu", "share_of_atoms": 0.375}, {"formula": "Cu3Au", "space_group": "Pm-3m", "share_of_atoms": 0.25, "formation_energy_eV_per_atom": -0.041, "structure_is_from": "the Materials Project"}], "energy_above_that_mixture_meV_per_atom": 21}, "notes_on_the_results": {"notes": ["The relaxed crystal is itself among the listed phases, one from Alexandria.", "No lower state came from starting with parallel spins."]}, "run_times": {"relaxation_and_ground_state": ["The learned potential PET-MAD, first guess at the structure, which DFT may not use (16 atoms): 12 s on 4 vCPUs (Intel Xeon).", "r²SCAN single point, 2 runs (16 atoms): 34 s (180 k-points, light settings) and 68 s (48 k-points, spin-polarised) on 4 vCPUs (Intel Xeon).", "r²SCAN single point, 3 runs (16 atoms): from 10 s (180 k-points, spin-polarised, light settings) to 26 s (1,080 k-points) on 16 vCPUs (AMD EPYC), summing to 48 s.", "r²SCAN relaxation, 2 runs (16 atoms): 12 s (180 k-points, 5 steps) and 2.5 min (1,080 k-points, 4 steps) on 16 vCPUs.", "r²SCAN single point with band energies (16 atoms, 256 k-points, bands at 222 k-points): 22 s on 16 vCPUs (AMD EPYC).", "r²SCAN single point with density of states (16 atoms, 108 k-points, 864-point k-mesh for the density of states): 25 s on 16 vCPUs (AMD EPYC).", "r²SCAN+SOC single point with density of states (16 atoms, 108 k-points, 864-point k-mesh for the density of states): 68 s on 16 vCPUs (AMD EPYC).", "Together these used 93 vCPU-minutes."]}}